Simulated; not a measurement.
{"formula": "CuCrO2", "space_group": "R-3m", "property": "refractive index and optical absorption", "method": {"name": "r²SCAN+U by independent particles, moved to HSE06's gap, without excitons, local fields, phonons or spin–orbit coupling", "program": "dft", "known_error": "We have no test on magnets, and in our tests on 54 other crystals with direct gaps over 1.2 eV, it missed the refractive index measured below the gap by 3% on average."}, "notes": ["In a magnet one shift for all transitions is crude, and those within an ion's own shell, which colour many such crystals, are missing. Its magnetic order, with its orbitals, has less symmetry than the given structure, and so adds to any difference between polarisations. Domains, or warmth, would average that part out.", "The onsets share the error of HSE06's gap. In our tests on 44 magnetic insulators of 3d metals, HSE06 missed the measured gap, mostly an edge of absorption, by 0.7 eV on average, and was usually too wide.", "The remaining notes are on the crystal's structure and ground state.", "In our tests on oxides, the gap in r²SCAN with a U missed measured ones by 0.5 eV on average, and was about as often too wide as too narrow.", "r²SCAN+U can choose the wrong magnetic order, or give one to a crystal that really has none."], "caution": "Some of these results are doubtful; see the notes after them.", "values": {"refractive_index_at_long_wavelengths": 2.4, "electronic_permittivity": 5.75, "refractive_index_at_589_nm": 2.53, "refractive_index_at_589_nm_by_polarisation": {"across c": 2.61, "along c": 2.36}, "birefringence_at_long_wavelengths": 0.201, "birefringence_at_589_nm": 0.259, "abbe_number": 14, "onset_of_direct_absorption_at_1_per_μm_eV": 3.69, "onset_above_band_gap_eV": 0.43, "onset_of_direct_absorption_at_10_per_μm_eV": 3.88, "direct_absorption_at_589_nm_per_μm": 0, "efficiency_of_an_ideal_solar_cell_0.5_μm_thick_by_direct_absorption_percent": 0.7}, "structure": {"cell": {"a": 2.972, "c": 17.095}, "sites": [["Cu", "3a", 0, 0, 0], ["Cr", "3b", 0, 0, 0.5], ["O", "6c", 0, 0, 0.1074]], "relaxed_in": "r²SCAN+U (U = 1 eV on Cr)", "starting_structure": "a measured one from the Crystallography Open Database"}, "measured": ["The measured optical gap is 3.1 eV, a direct gap, at an unstated temperature, from a Tauc plot, on a film, taken here to be of the form with space group R-3m (Creissen et al., Chemical Science, 2017).", "A measured optical gap includes the effect of vibrations, which usually narrow it, by as much as 1 eV in the widest gaps. The exciton's binding lowers it too, and only some calculations include that. It can lie above a calculated one where the gap is indirect or forbidden, or where it is read from a Tauc plot, which depends on the kind of transition that is assumed."], "ground_state": {"method": "r²SCAN+U", "program": "dft", "energy_above_hull_meV_per_atom": 0, "magnetic_order": "antiferromagnetic"}, "notes_on_the_results": {"notes": ["Every transition is moved up by 1.24 eV, which makes the least direct gap 3.50 eV, as in HSE06. The band gap in HSE06 is 3.26 eV, and without phonons nothing is absorbed between the two.", "The transition across r²SCAN+U's least direct gap is forbidden or nearly so: its Kane energy 2|p|²/m is under 0.01 eV. No transition at that point up to 3.0 eV higher has a mean Kane energy of 1 eV.", "Some polarisation reaches 1 per μm at 3.65 eV, and at 3.81 eV all of them do, a spread of 0.16 eV. By axis, it is first reached at 3.67 eV across c and 3.79 eV along c.", "Up to 10 eV, the mean ε₂, smoothed, has peaks of 9.1 at 4.3 eV, 8.4 at 5.2 eV and 4.7 at 7.5 eV.", "The order of its spins splits polarisations that the given structure makes alike, so the spread of the onsets is unsure, and the birefringence may owe something to that order.", "The remaining notes are on the crystal's structure and ground state.", "In its magnetic order, a distortion strains the crystal by up to 0.7%, which is averaged out in the structure that is given."]}, "run_times": {"this_property": ["HSE06 single point with band energies, 2 runs (8 atoms, 80 k-points, spin-polarised): 47 s (bands at 2 k-points) and 52 s (bands at 7 k-points) on 16 vCPUs (AMD EPYC).", "r²SCAN+U single point with independent-particle optics, 2 runs (8 atoms, 800 k-points, spin-polarised): 24 s (1 k-point for the optics, 22 empty bands) and 2.3 min (32 empty bands) on 16 vCPUs.", "Together these used 69 vCPU-minutes."]}}